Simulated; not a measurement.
{"formula": "Ni2AuSn", "space_group": "Pmmn", "property": "Mössbauer parameters", "of": {"nucleus": "197Au"}, "method": {"name": "r²SCAN", "program": "dft", "known_error": "Those of linear gold(I) were 11 to 38% too small, and those of square-planar gold(III) up to 1.9 mm/s off, most of all where the measured one is near zero."}, "notes": ["Spin–orbit coupling is left out, which can move the gradients at and beside Au and Sn. In our tests it moved some heavy elements' by next to nothing, and Bi's in Bi₂Se₃ by over half."], "structure": {"origin_choice": 2, "cell": {"a": 4.389, "b": 5.907, "c": 4.454}, "sites": [["Ni", "4e", 0.25, 0.0002, 0.2089], ["Au", "2a", 0.25, 0.25, 0.7164], ["Sn", "2b", 0.25, 0.75, 0.7233]], "relaxed_in": "r²SCAN", "starting_structure": "a calculated one from the Alexandria database"}, "values": {"sites": {"Au": {"isomer_shift_mm_per_s": null, "quadrupole_splitting_mm_per_s": 0.17, "Vzz_1e21_V_per_m2": 1.56, "asymmetry": 0.29, "Vzz_axis": "along b (towards a neighbouring Sn)"}}}, "ground_state": {"method": "r²SCAN", "program": "dft", "energy_above_hull_meV_per_atom": 76, "magnetic_order": "none"}, "notes_on_the_results": {"notes": ["The parameters are for atoms at rest. Velocities are for the γ ray of 77.3 keV. The splitting has the sign of eQVzz, for the ground level's tabulated quadrupole moment Q of +547 mb (Stone, IAEA, INDC(NDS)-0833, 2021).", "At Au the isomer shift comes out as +1.69 mm/s.", "By Löwdin's projections in the DFT code, Au's d orbitals hold 9.66 electrons, and dxy + dx²−y² − (dxz + dyz)/2 − dz² is +0.01, with z along the axis of Vzz. These counts move charge from anions to cations, so they compare only between sites with like neighbours, and to about 0.03 electron. A positive imbalance makes Vzz more positive, but uneven p orbitals, which aren't counted, often outweigh it.", "The isomer shift is against a source in Pt, from the density at the nucleus by a straight line that is fitted to the measured shifts of 12 sites. It misses those by nearly a fifth of their range, so the shift isn't given as a value."]}, "run_times": {"this_property": ["r²SCAN single point with electric field gradients (8 atoms, 3,380 k-points): 2.7 min on 4 vCPUs (Intel Xeon).", "r²SCAN single point with electric field gradients on a coarser k-mesh as a check (8 atoms, 1,600 k-points): 2.0 min on 4 vCPUs (Intel Xeon).", "r²SCAN single point (8 atoms, 768 k-points): 85 s on 4 vCPUs (Intel Xeon).", "Together these used 25 vCPU-minutes."]}}